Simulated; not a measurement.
{"formula": "LaGd3O4Br4", "space_group": "Amm2", "property": "altermagnetism and spin splitting", "method": {"name": "r²SCAN+rVV10", "program": "dft", "known_error": "Its classing of a given order agreed with a second analysis for all 137 antiferromagnets in our tests, so it is as sure as the calculated order and structure."}, "notes": ["These values belong to the calculated collinear order, which may well not be the real one, and another order would have others.", "The remaining notes are on the crystal's structure and ground state.", "The gap in r²SCAN+rVV10 is typically 20 to 30% too narrow, by our tests.", "r²SCAN+rVV10 can choose the wrong magnetic order, or give one to a crystal that really has none."], "caution": "The crystal's structure or ground state is in some doubt; see the notes after the results.", "values": {"is_altermagnet": false, "largest_spin_moment_within_a_sphere_μB": 6.85}, "structure": {"cell": {"a": 3.943, "b": 7.895, "c": 15.816}, "sites": [["La", "2a", 0, 0, 0], ["Gd", "2a", 0, 0, 0.4882], ["Gd", "4e", 0.5, 0.2488, 0.846], ["O", "2b", 0.5, 0, 0.416], ["O", "2b", 0.5, 0, 0.919], ["O", "4d", 0, 0.2468, 0.4174], ["Br", "2a", 0, 0, 0.2432], ["Br", "2a", 0, 0, 0.7488], ["Br", "4e", 0.5, 0.2356, 0.5927]], "relaxed_in": "r²SCAN+rVV10", "starting_structure": "a calculated one from the Materials Project"}, "ground_state": {"method": "r²SCAN+rVV10", "program": "dft", "energy_above_hull_meV_per_atom": 8, "magnetic_order": "antiferromagnetic", "kind_of_order_is_decided_in_this_method": false}, "notes_on_the_results": {"notes": ["In the calculated order, spins are opposed in all of the Gd1–Gd2 pairs at 3.59 Å and in 1/3 of the Gd2–Gd2 pairs at 3.94 Å. An element's sites are numbered as they come in the structure. The real crystal's pattern can be another.", "It isn't an altermagnet, since a translation takes one spin's atoms to the other's, which makes the two spins' bands the same at every k-point. None of the orders that were searched is one.", "The remaining notes are on the crystal's structure and ground state.", "The magnetic order is undecided, since the lowest states are too close to rank with confidence.", "The gap depends on the order: in r²SCAN+rVV10 and on the same k-points, another state, with a net moment of 7.0 μB per formula unit, has a gap that is 0.07 eV narrower."]}}